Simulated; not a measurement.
{"formula": "AgAlO2", "space_group": "Pna2_1", "property": "point defect", "of": {"defect": "Mn on Al's site"}, "method": {"name": "HSE06 supercell at one k-point, with the atoms held where r²SCAN left them after a search in PBEsol, and corrected for its size", "program": "VASP 6.6.1, with our DFT code for the band gap and the permittivities, and pydefect 0.10.1 for the correction", "known_error": "Twelve levels of V to Ni in five semiconductors, none an oxide or halide, lay 0.2 eV too near the valence band on average and up to 0.75."}, "notes": ["Charges from +4 to 0 were calculated, in a supercell of 64 atoms whose images lie 10.3 Å apart. There, at one mean-value k-point, away from Γ, VASP relaxed 26 defect structures with PBEsol, and then, with r²SCAN, the best at each charge that the defect held. A relaxation stops, often at its first step in the second functional, once it is predicted to gain under 4 meV more in the first or 8 meV in the second, and that gain is counted. One that runs out of steps may have up to 50 meV left. The size correction (after Kumagai and Oba) uses a static permittivity of 7.6 to 9.8 by axis.", "Only the nearest neighbours are listed, so longer bonds may be left out.", "The remaining notes are on the crystal's structure and ground state.", "A real form can lie above another if it is made at high pressure or temperature. DFT can also misrank two forms, as r²SCAN puts rutile above anatase, and hcp Co above bcc.", "r²SCAN puts Cu's and Ag's filled d levels too high, so such a compound's gap is typically 0.8 to 1.5 eV too narrow, and can close."], "caution": "Some of these results are doubtful; see the notes after them.", "structure": {"cell": {"a": 5.395, "b": 6.97, "c": 5.417}, "sites": [["Ag", "4a", 0.053, 0.135, 0], ["Al", "4a", 0.0643, 0.6245, -0.0002], ["O", "4a", 0.0313, 0.5682, 0.3145], ["O", "4a", 0.1217, 0.1735, 0.4355]], "relaxed_in": "r²SCAN", "starting_structure": "a measured one from the Crystallography Open Database"}, "values": {"host_band_gap_eV": 2.39, "stable_charges": [1, 0], "further_charges_may_be_stable": true, "transition_levels": [{"charges": "+1/0", "above_valence_band_eV": 0.96, "below_conduction_band_eV": 1.42}]}, "ground_state": {"method": "r²SCAN", "program": "our DFT code", "energy_above_hull_meV_per_atom": 83, "magnetic_order": "none"}, "notes_on_the_results": {"notes": ["VASP then ran HSE06 on three of the defect's structures and on the perfect cell, with the atoms held. Those are the states that were stable in r²SCAN or might become so, and the hybrid hasn't tested any other charge. The valence-band top is the perfect cell's highest level, moved by r²SCAN's step from its k-point to the true top, and the gap of 2.4 eV is HSE06's by our DFT code.", "As the Fermi level rises through the gap, the defect's charge goes from +1 to 0. (+1/0) lies 0.96 eV above the valence-band top and 1.42 eV below the conduction-band bottom. No negative state was found to be stable in the gap.", "Counting from the valence-band top, the study from r²SCAN's energies, in the same gap, has (+2/+1) at 0.65 eV; (+1/0) at 1.54 eV.", "At a charge of +1, with three unpaired electrons and 95% of the atoms' spin on one Mn, it has 4 O at 1.78 to 1.82 Å, where Al had 4 O at 1.76 Å. At a charge of 0, with four unpaired electrons and 95% of the atoms' spin on one Mn, it has 4 O at 1.85 to 1.90 Å, where Al had 4 O at 1.76 Å.", "At a charge of +2, HSE06 leaves a force of 0.8 eV/Å, net of any in the perfect cell, on an atom of a localised state that misses being stable by 0.01 eV, so that state might gain up to some tenths of an eV by relaxing.", "Where Mn has a partly filled d or f shell, its levels are less sure, since its structures and spins are r²SCAN's, and a hybrid too can misplace such a shell. No run was made at a negative charge, since the search stops where PBEsol shows no level of the defect's own for more electrons, so such a state isn't ruled out.", "The remaining notes are on the crystal's structure and ground state.", "The crystal lies 83 meV per atom above another structure of this formula, a measured one (COD 1509232) in space group P6_3/mmc."]}, "run_times": {"this_property": ["Our DFT code, r²SCAN single point (16 atoms, 54 k-points): 9 s on 4 vCPUs (AMD EPYC).", "Our DFT code, HSE06 single point (16 atoms, 90 k-points): 58 s on 16 vCPUs (AMD EPYC).", "Our DFT code, r²SCAN single point with band energies (16 atoms, 108 k-points, bands at 4 k-points): 19 s on 4 vCPUs (AMD EPYC).", "Our DFT code, r²SCAN DFPT Γ-point phonons, permittivity and Born charges with their ground state (16 atoms, 96 k-points, further k-points of its own for the field's response): 84 s on 16 vCPUs (AMD EPYC).", "pydefect, finite-size charge corrections, 24 runs: 2 to 3 s each on 4 vCPUs, summing to 60 s.", "Its runs, timed or not, include those on the perfect crystal, and the semilocal search for the defect's structures."]}}